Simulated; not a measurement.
{"formula": "ScZr4S8", "space_group": "R-3m", "property": "electron–phonon coupling and superconductivity", "method": {"name": "An attempt at harmonic phonons and their coupling to the electrons by linear response in r²SCAN, without spin–orbit coupling, and then at the isotropic Eliashberg equations, with an assumed μ* of 0.13, the conventional value (arXiv:cond-mat/9604124), which we take at the phonons' root mean square energy", "program": "dft", "known_error": "In our tests, several metals that have been made had an imaginary phonon in PBEsol, and of the 48 that didn't, three had one in r²SCAN."}, "notes": ["The DFT code relaxed the crystal again in r²SCAN, where its volume is the same. Linear response gave its harmonic phonons and their coupling to the electrons, on a mesh that stands for a supercell 13 Å wide. The electrons' smearing of 0.4 eV, with which the phonons were calculated, can hide a weak charge-density wave. For the sums over the Fermi surface, the phonons and their coupling were interpolated onto a much denser mesh."], "caution": "Some of these results are doubtful; see the notes after them.", "values": {"electron_phonon_coupling_lambda": null, "superconducting_temperature_K": null}, "structure": {"cell": {"a": 7.264, "c": 18.217}, "sites": [["Sc", "3a", 0, 0, 0], ["Zr", "3b", 0, 0, 0.5], ["Zr", "9d", 0.5, 0, 0.5], ["S", "6c", 0, 0, 0.2466], ["S", "18h", 0.1662, 0.8338, 0.5843]], "relaxed_in": "r²SCAN", "starting_structure": "a calculated one from the Alexandria database"}, "ground_state": {"method": "r²SCAN", "program": "dft", "energy_above_hull_meV_per_atom": 6, "magnetic_order": "none"}, "notes_on_the_results": {"notes": ["No value is given. In r²SCAN it has an imaginary harmonic phonon, of 10.7i meV at q = (0, 0.5, 1) in the reciprocal axes of the cell that is given. The crystal may distort, or be held by its atoms' own motion, or the functional may be wrong. In that phonon, Zr has 51% of the atoms' mean square displacement, Sc 33% and S 16%. That displacement is 56% in the plane of a and b and 44% along c. Of the mean square motion between Zr and its nearest neighbours (S), 22% is along the bonds and the rest across them. There were 2 runs, in which the phonons' mesh, the k-points and the Fermi surface's mesh stood for supercells of the following widths. At 13, 38 and 101 Å, some phonons came out imaginary between the calculated wavevectors, and λ was 0.88. At 15, 29 and 102 Å, a calculated phonon was imaginary, at 10.7i meV. The last run that gave numbers is the one at 13, 38 and 101 Å.", "The run's numbers follow all the same. They may be far off.", "Coupling: λ = 0.88, with 0.33 states per eV per atom at r²SCAN's Fermi level. The phonons that couple have a logarithmic mean of 11.2 meV and a root mean square of 16.9 meV, so λ⟨ω²⟩ = 251 meV². That product goes inversely as the mass of the atoms that move, so it weighs light atoms most, and compares the strength of scattering only between crystals of like masses. The highest phonon is 45.0 meV.", "Phonons under 10.0 meV give half of λ. By wavevector, the 21% of the zone that couples most strongly gives half. The three lowest of the 39 branches give 50%. By the atoms that move, Sc gives 0.10, Zr gives 0.55 and S gives 0.23.", "Transition: the isotropic Eliashberg equations give 5.6 K with an assumed repulsion of μ* = 0.13 at the phonons' root mean square energy, 7.0 K with 0.10 and 4.4 K with 0.16. McMillan's formula gives 6.1 K, and Allen and Dynes's 6.5 K.", "The anisotropic equations, which let the gap vary over the Fermi surface as it can in a clean crystal, and follow the density of states away from the Fermi level, give 5.8 K. At a quarter of that temperature, the middle 90% of the states at the Fermi level have gaps of 0.76 to 1.13 meV, a spread of 40% of their mean.", "The coupling makes the electrons 1 + λ = 1.88 times as heavy, and with that their heat capacity over the temperature is γ = 19.05 mJ/(mol K²) per formula unit. The bands alone give a plasma energy of E = 3.5 eV and a Fermi speed of v = 0.55 × 10⁶ m/s, in the mean over directions. Without defects, the London penetration depth is then ħc√(1 + λ)/E = 77 nm. Mitrović's fit gives a superconducting gap of Δ = 0.906 meV for the isotropic transition, and so a coherence length of ħv/(πΔ(1 + λ)) = 67.8 nm.", "With an eighth of the points on the mesh for the Fermi surface, λ comes out 4% lower, and the transition 0.4 K lower. The full mesh's density of states is within 3% of the converged one. These numbers are from the run at 13, 38 and 101 Å. The phonons were calculated directly at none of the wavevectors that would double the primitive cell, so an instability there could be missed. The usual correction of the interpolated phonons, from a finer mesh of k-points, couldn't be had, so they are interpolated plainly, which can put λ a fifth or more off."]}, "run_times": {"this_property": ["r²SCAN single point, 2 runs (13 atoms): 4 s (50 k-points) and 26 s (7×7×7 k-mesh) on 4 vCPUs (Intel Xeon).", "r²SCAN relaxation (13 atoms, 5×5×5 k-mesh, 2 steps): 14 s on 4 vCPUs (Intel Xeon 6975P-C).", "r²SCAN DFPT electron–phonon coupling with its ground state, Boltzmann resistivity and Eliashberg equations (13 atoms, 243 k-points, 9-point q-mesh, 4,608-point fine k- and q-mesh): 80 min on 60 vCPUs (Intel Xeon).", "r²SCAN DFPT electron–phonon coupling with its ground state, Boltzmann resistivity and Eliashberg equations, stopped early after an imaginary phonon (13 atoms, 4×4×4 k-mesh, 2×2×2 q-mesh): 1.9 min on 60 vCPUs (AMD EPYC).", "Together these used 82 vCPU-hours."]}}